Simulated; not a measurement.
{"series": "Mn in the voids of amorphous mononitrides", "what_changes": "the metal", "about": "These values are gathered from the members' own records, and the series may have further members that aren't given here. A pair of members is compared in the methods that have both. The methods disagree on it if two put it in opposite orders, each by more than any stated margin, and it's otherwise too close to tell if one is within that margin. Signs are counted likewise. A percentage is null where the mean size is within the margin. Agreement between methods doesn't show that they're right.", "quantities": [{"quantity": "the mean solution energy of an extra atom that was put into a void, against its element, in eV", "methods_and_checks": ["Plane-wave PAW DFT, on paths that a learned potential proposed, in cells of 100 to 120 atoms that learned potentials quenched. The other methods are single points on them, and PBEsol's and RPBE's are scaled to their own volumes. This missed its check. It rests on three loose measurements of Cu's activation energy, with a mark of 25% on average. The last probably includes the energy of solution, and our mean top over the element is 58% under it. We found no value that we could use for amorphous Ta–N, Ta–Si–N, Ti–Si–N, W–N or a carbide. In 32 scored cases in metallic glasses the same barrier was on average 53% off, and too low in all. So these single hops' barriers and rates shouldn't be taken for those of long-range diffusion. No solution energy was checked. Sites differ, so in nitrides and carbides a case's mean solution energy has a standard error of about 0.24 eV (34% of its typical size), and its mean barrier one of 0.23 eV (18%). In other hosts those are 0.16 eV (26%) and 0.18 eV (16%)."]}, {"quantity": "the mean barrier of the lowest single hop that was found from where it came to rest, in eV", "methods_and_checks": ["Plane-wave PAW DFT, on paths that a learned potential proposed, in cells of 100 to 120 atoms that learned potentials quenched. The other methods are single points on them, and PBEsol's and RPBE's are scaled to their own volumes. This missed its check. It rests on three loose measurements of Cu's activation energy, with a mark of 25% on average. The last probably includes the energy of solution, and our mean top over the element is 58% under it. We found no value that we could use for amorphous Ta–N, Ta–Si–N, Ti–Si–N, W–N or a carbide. In 32 scored cases in metallic glasses the same barrier was on average 53% off, and too low in all. So these single hops' barriers and rates shouldn't be taken for those of long-range diffusion. No solution energy was checked. Sites differ, so in nitrides and carbides a case's mean solution energy has a standard error of about 0.24 eV (34% of its typical size), and its mean barrier one of 0.23 eV (18%). In other hosts those are 0.16 eV (26%) and 0.18 eV (16%)."], "members": [{"member": "amorphous TiN"}, {"member": "amorphous VN"}, {"member": "amorphous NbN"}, {"member": "amorphous MoN"}, {"member": "amorphous TaN"}, {"member": "amorphous WN"}]}, {"quantity": "the mean energy at that hop's top, against the guest's element, in eV", "methods_and_checks": ["Plane-wave PAW DFT, on paths that a learned potential proposed, in cells of 100 to 120 atoms that learned potentials quenched. The other methods are single points on them, and PBEsol's and RPBE's are scaled to their own volumes. This missed its check. It rests on three loose measurements of Cu's activation energy, with a mark of 25% on average. The last probably includes the energy of solution, and our mean top over the element is 58% under it. We found no value that we could use for amorphous Ta–N, Ta–Si–N, Ti–Si–N, W–N or a carbide. In 32 scored cases in metallic glasses the same barrier was on average 53% off, and too low in all. So these single hops' barriers and rates shouldn't be taken for those of long-range diffusion. No solution energy was checked. Sites differ, so in nitrides and carbides a case's mean solution energy has a standard error of about 0.24 eV (34% of its typical size), and its mean barrier one of 0.23 eV (18%). In other hosts those are 0.16 eV (26%) and 0.18 eV (16%)."], "members": [{"member": "amorphous TiN"}, {"member": "amorphous VN"}, {"member": "amorphous NbN"}, {"member": "amorphous MoN"}, {"member": "amorphous TaN"}, {"member": "amorphous WN"}]}]}